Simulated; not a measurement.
{"material": "amorphous In₈₀Zn₁₁Al₉ oxide", "family": "amorphous oxide semiconductors", "design": {"base": "In", "second": "Al", "second_percent": 9, "third": "Zn", "third_percent": 11, "fourth": null, "fourth_percent": 0}, "nominal_atomic_percent": {"Al": 3.68, "In": 32.72, "O": 59.1, "Zn": 4.5}, "method": "The learned potential PET-MAD-S 1.6 cooled 6 melts of about 99 atoms (starting temperature 3100 to 3500 K) at 69 to 210 K/ps, with its pressure corrected to DFT's, to 45% of their starting temperature, and then to 300 K in a few ps. r²SCAN+rVV10 then relaxed each glass's atoms and volume at 0 K. Springs kept the hot anions from pairing. So fast a quench leaves more disorder than a real glass has, and the composition may really crystallise or unmix. VASP then calculated the cells in r²SCAN+rVV10 at one k-point, without spin. A cell counts as relaxed if no force is over 0.15 eV/Å. A learned potential proposes how the ions follow a strain or a field, and directions in which it slides are pinned. That can leave one cell's modulus a fifth too high. The moduli are Voigt's averages, an upper bound. Neighbours are counted within 1.32 times the cation's usual distance to its three nearest anions, and their means are over the cations. The mean bond length averages each kind of bond's median. The formation energy is from the elements' crystals and molecules, whose runs had their own cutoff and k-meshes, with no correction. The electrons' responses are plain r²SCAN's. ε∞ is from our DFT code, by perturbation theory on a 3×3×3 mesh, with the cells as VASP had relaxed them. The ions' part of κ is VASP's, with Born charges from a finite field at one k-point. The spectrum is VASP's, of independent electrons on a 3×3×3 mesh, with the empty bands raised by HSE06's shift. Tauc's line is fitted where α is 30,000 to 200,000 per cm, and no gap is given where it ends well below the cells' lowest transitions. The index is at 633 nm, from our DFT code's ε∞, with that spectrum's dispersion.", "check_against_measurements": {"summary": "Against measurements on dense films and bulk glasses of oxides and oxynitrides, this method's mean error, and its root-mean-square error in a change, were: density 1% low and 5% (45 cases); Young's modulus 18% low and 21% (29 cases); index 1% high and 3% (34 cases); dielectric constant κ 3% low and 37% (76 cases); Tauc gap 13% low and 23% (31 cases, and 1 with no value). Over amorphous materials of all sorts, they were 1% high and 2% for 50 bond lengths, and 1% high and 13% for 53 coordination numbers. No formation energy or thermal conductivity was compared. Those cases had ε∞ from VASP's finite field at one k-point, so the index and κ with our DFT code's ε∞ haven't been compared with measurements.", "properties": {"density": {"bar": "met", "least_change_taken_as_resolved": "12%"}, "Young's modulus": {"bar": "missed, with an error in a change of 21% (23% among films), against a bar of 11% and 64% for predicting no change", "least_change_taken_as_resolved": "26%"}, "refractive index": {"bar": "missed, with an error in a change of 4.1% among films, against a bar of 3.5% and 19% for predicting no change", "least_change_taken_as_resolved": "7%"}, "dielectric constant κ": {"bar": "missed, with an error in a change of 37% (45% among films), against a bar of 15% and 90% for predicting no change", "least_change_taken_as_resolved": "57%"}, "mean bond length": {"bar": "missed, with an error in a change of 2.7% among films, against a bar of 2% and 22% for predicting no change", "least_change_taken_as_resolved": "4%"}, "mean coordination number": {"bar": "missed, with an error in a change of 13% (15% among films), against a bar of 10% and 69% for predicting no change", "least_change_taken_as_resolved": "17%"}}}, "density_g_per_cm3": {"mean": 6.502, "standard_error": 0.039, "cells": 6}, "youngs_modulus_gpa": {"mean": 113.138, "standard_error": 5.931, "cells": 5}, "refractive_index": {"mean": 2.162, "standard_error": 0.012, "cells": 4}, "static_dielectric_constant": {"mean": 16.006, "standard_error": 0.808, "cells": 4}, "mean_coordination": {"mean": 5.37, "standard_error": 0.036, "cells": 6}, "mean_bond_length_angstrom": {"mean": 2.115, "standard_error": 0.004, "cells": 6}, "formation_energy_ev_per_atom": {"mean": -1.891, "standard_error": 0.012, "cells": 6}, "reuss_lower_bound_on_youngs_modulus_gpa": 105.953, "neighbours": {"Al": {"O": {"number": 4.545, "median_distance_angstrom": 1.793}}, "In": {"O": {"number": 5.619, "median_distance_angstrom": 2.159}}, "O": {"Al": {"number": 0.285, "median_distance_angstrom": 1.793}, "In": {"number": 3.105, "median_distance_angstrom": 2.159}, "Zn": {"number": 0.328, "median_distance_angstrom": 1.972}}, "Zn": {"O": {"number": 4.259, "median_distance_angstrom": 1.972}}}, "notes_on_the_results": {"remarks": ["1 of the 6 melts showed Bragg peaks at first, and ended amorphous only when cooled again, faster.", "Cell 5 gave no elastic constants. They came out unstable, which this method's noise can cause.", "HSE06's highest filled and lowest empty levels at Γ, which may be a defect's, lie 2.34, 2.13, 2.24, 2.27 eV apart in the cells. It puts the six levels on each side of the gap 1.09 eV further apart, on average, than r²SCAN does.", "No Tauc gap is given, since the fitted line ends below the cells' lowest transitions.", "The cells' own indices are 2.147, 2.194, 2.162, 2.145, and those cells' mean density is 6.546 g/cm³."]}, "run_times": ["melt and quench on the learned potential PET-MAD-S 1.6, 3 runs (98 to 100 atoms): 2,531 to 3,169 s each on 16 vCPUs (AMD EPYC).", "r²SCAN response to a field in our DFT code, 4 runs (98 to 100 atoms): 26 to 34 s each on one H100."]}